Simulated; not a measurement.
{"formula": "C20H16N2", "space_group": "P2_1", "property": "spin–orbit splittings at the band edges", "method": {"name": "r²SCAN with spin–orbit coupling", "program": "dft", "known_error": "In our tests on 11 semiconductors with no atom heavier than tellurium, r²SCAN's split-off energies were typically 5% under the measured ones (in Carrier and Wei, arXiv:cond-mat/0403409), while its gaps are usually too narrow, and its spin splittings have had only one test against measurement (Sakano et al., arXiv:1205.3005)."}, "notes": ["The bands, and so the gap, were made self-consistent with spin–orbit coupling, with no atom moved.", "Coordinates of k are in the reciprocal axes of the conventional cell.", "The remaining notes are on the crystal's structure and ground state.", "In a crystal of molecules, the gap in r²SCAN+rVV10 was typically 35 to 45% narrower than by G₀W₀ in our tests."], "structure": {"cell": {"a": 8.505, "b": 6.035, "c": 14.334, "beta": 101.43}, "sites": [["C", "2a", 0.081, 0, 0.2299], ["C", "2a", 0.1037, 0.579, 0.9685], ["C", "2a", 0.1237, 0.5449, 0.6032], ["C", "2a", 0.164, 0.3227, 0.7517], ["C", "2a", 0.1515, 0.5544, 0.5129], ["C", "2a", 0.1588, 0.1912, 0.2074], ["C", "2a", 0.1725, 0.5568, 0.8883], ["C", "2a", 0.17, 0.8391, 0.2882], ["C", "2a", 0.1959, 0.6572, 0.053], ["C", "2a", 0.2366, 0.1205, 0.778], ["C", "2a", 0.2333, 0.3795, 0.4765], ["C", "2a", 0.2579, 0.1871, 0.6258], ["C", "2a", 0.2848, 0.1988, 0.5324], ["C", "2a", 0.2956, 0.0362, 0.7005], ["C", "2a", 0.322, 0.2188, 0.2417], ["C", "2a", 0.3336, 0.6135, 0.8945], ["C", "2a", 0.3327, 0.8693, 0.3228], ["C", "2a", 0.3561, 0.714, 0.0594], ["C", "2a", 0.4101, 0.0591, 0.3002], ["C", "2a", 0.4244, 0.6911, 0.9793], ["H", "2a", -0.0205, 0.5339, 0.965], ["H", "2a", 0.0632, 0.673, 0.6352], ["H", "2a", 0.0913, 0.3175, 0.1629], ["H", "2a", 0.1101, 0.6989, 0.4703], ["H", "2a", 0.1107, 0.6893, 0.3047], ["H", "2a", 0.1418, 0.6735, 0.115], ["H", "2a", 0.2457, 0.0445, 0.8471], ["H", "2a", 0.2537, 0.3866, 0.4043], ["H", "2a", 0.3468, 0.0629, 0.5058], ["H", "2a", 0.3578, 0.8821, 0.6971], ["H", "2a", 0.3795, 0.3685, 0.2231], ["H", "2a", 0.3877, 0.594, 0.8325], ["H", "2a", 0.4001, 0.743, 0.3677], ["H", "2a", 0.4267, 0.774, 0.126], ["H", "2a", 0.4508, 0.2336, 0.0174], ["H", "2a", 0.463, 0.5806, 0.6712], ["N", "2a", 0.0849, 0.4697, 0.8017], ["N", "2a", 0.1771, 0.3656, 0.6592]], "relaxed_in": "r²SCAN+rVV10", "starting_structure": "a measured one from the Crystallography Open Database"}, "values": {"r²SCAN_gap_without_the_coupling_eV": 2.49, "r²SCAN_gap_with_the_coupling_eV": 2.49, "valence_top_at": "zone-boundary point k = (0, 0, 0.5)", "conduction_bottom_at": "zone-boundary point k = (0.5, 0, −0.5)", "valence_spin_splitting_meV": 0, "valence_spin_splitting_coefficient_α_eV_Å": "under 0.05", "conduction_spin_splitting_meV": 0, "conduction_spin_splitting_coefficient_α_eV_Å": "under 0.05"}, "ground_state": {"method": "r²SCAN+rVV10", "program": "dft", "energy_above_hull_meV_per_atom": 193, "magnetic_order": "none"}, "notes_on_the_results": {"notes": ["Without the coupling, neither edge is a threefold level that lies clear of the other bands, so no split-off energy is given.", "Spins at the valence edge: the band's two branches lie within 1 meV of each other. Near the zone-boundary point k = (0, 0, 0.5) they have no splitting that is linear in k, or one with a coefficient under 0.05 eV Å.", "Spins at the conduction edge: the band's two branches lie within 1 meV of each other. Near the zone-boundary point k = (0.5, 0, −0.5) they have no splitting that is linear in k, or one with a coefficient under 0.05 eV Å.", "The remaining notes are on the crystal's structure and ground state.", "Its volume ends 7% smaller than in the measured structure from which it began. The calculation leaves out thermal and zero-point expansion."]}, "run_times": {"this_property": ["r²SCAN single point, 2 runs (76 atoms): 23 s (18 k-points) and 52 s (60 k-points) on 16 vCPUs (Intel Xeon).", "r²SCAN single point with band energies, 3 runs (76 atoms, 18 k-points): from 21 s (bands at 42 k-points) to 55 s (bands at 22 k-points) on 16 vCPUs, summing to 2.0 min.", "r²SCAN+SOC single point with band energies (76 atoms, 18 k-points, with a search for the band edges over many further k-points): 2.2 min on 16 vCPUs (AMD EPYC).", "Together these used 86 vCPU-minutes."]}}